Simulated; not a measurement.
{"step": "SiHF* → SiH* + F*", "face": "Ir(100)", "about": "Part of a network of reactions for the thermal atomic layer deposition of Ir on itself. The slab was cut from the crystal at rev-vdW-DF2's lattice (a = 3.859 Å), and is 7.7 Å thick, with its lowest 60% of atoms held. In rev-vdW-DF2 its surface energy is 22% above that of the lowest face that was tried, (111). In rev-vdW-DF2's tests of this slab with Cl, CO and an adatom, a finer k-mesh than the energies' moved an energy of adsorption by up to 0.009 eV (0.5%), a wider cell (where the site was the same) by 0.02 eV (0.9%), and more held layers by 0.06 eV (3.3%), where the percentages are of those energies' mean size. This face is as it was cut. A real clean Ir(100) takes on a denser, nearly hexagonal top layer, which many adsorbates undo, and which wasn't calculated.", "method": "Plane-wave PAW DFT in our DFT code. rev-vdW-DF2 made the structures and vibrations, from starts that learned potentials proposed, and r²SCAN+rVV10, optB88-vdW and RPBE are single points on those structures. optB88-vdW is close kin to rev-vdW-DF2, so their agreement shows little, and RPBE has no dispersion, so it binds large fragments too weakly. A star marks what is adsorbed. Each fragment is alone in its cell on a clean face, where a film that grows is crowded and rough. Energies are electronic, with no zero-point energy unless they say so. The slab is Ir80, with its lowest 48 atoms held, in a cell of 1.19 nm² by 25 Å, with a dipole correction. Its k-mesh is 2×2 shifted for structures and 3×3 shifted for energies, which are extrapolated from a Gaussian smearing of 0.2 eV. Each energy had a search for lower electronic states. rev-vdW-DF2's also tested for a magnet, and the other methods have spin only where it found one. Wavenumbers are with the slab held still, so by the reduced mass the stretch of a bond to one of its atoms is too low, by up to about half where that atom is much the lighter. Reactants and products are each at their lowest found, and apart, from runs that aren't among those timed here. Atoms count as bonded within 1.22 times the sum of their covalent radii plus 0.1 Å, and hollows of different stacking aren't told apart.", "search": "The learned potential PET-MAD began 18 scans and 40 guesses with the bonds half made, and refined the lowest, which it also tried at 24 other places. Another learned potential climbed from 32 copies of the lowest tops. DFT tried 1 of the lowest paths, and a lower one may exist. Moves between sites and conformers are taken to be faster than the step. One calculator jumped between all these structures, which is the likely cause of any warning on its trajectory's energy.", "known_errors": ["Against 15 barriers of small molecules on Ru, Rh, Ir and NiAl, derived from measurements (three are those of functionals that match molecular beams, one of them RPBE), the mean absolute error was 0.41 eV (46% of the mean size) in rev-vdW-DF2, 0.50 (55%) in r²SCAN+rVV10, 0.35 (39%) in optB88-vdW and 0.16 (18%) in RPBE. On average rev-vdW-DF2 put the 7 from the gas 0.56 eV (77%) too low, the 5 splittings on the surface 0.29 eV (31%) too low and the 3 recombinations 0.28 eV (22%) too high. In rev-vdW-DF2, 29 differences between them of over 0.2 eV (0.87 on average) were 58% off, and 86% had the right sign. So rev-vdW-DF2 missed our pass mark (0.2 eV and 25%, with differences under 50% off and 85% right in sign). RPBE met it. Trends between faces are barely tested. No measured case had a halogen, a precursor or a large ligand, or was on Mo or a silicide.", "A random 162 steps were searched again on PET-MAD alone, about three times as hard and from another seed. In rev-vdW-DF2 its top was over 0.1 eV lower (about 14% of a typical barrier) in 24, and that much higher in 11. Only 10 of the lower ones were converged saddles that lead to the products, and those were at most 0.5 eV lower.", "As a test of the program alone, VASP made r²SCAN+rVV10 single points on the same structures for 1099 steps of smaller fragments without spin. Its barriers differed from our DFT code's by a mean 0.004 eV (0.6% of their mean size), and by at most 0.03."], "outcome": "The top is a saddle that was converged on DFT's forces, with a negative curvature along its mode. DFT relaxations from its two sides gave the structures before and after it. Those could stop at 0.05 eV/Å, so either may be a shelf and no true minimum.", "top_above_the_reactants_eV": {"rev-vdW-DF2": 1.38, "r²SCAN+rVV10": 1.36, "optB88-vdW": 1.39, "RPBE": 1.56, "range": "0.20 eV, 14% of their mean size (0.03 eV without RPBE)"}, "reaction_energy_eV": {"rev-vdW-DF2": 0.2, "r²SCAN+rVV10": -0.01, "optB88-vdW": 0.29, "RPBE": 0.33, "range": "0.34 eV, 164% of their mean size (0.30 eV without RPBE)", "signs": "too near zero to tell"}, "rates": {"about": "By transition-state theory, at kT/h over the highest in free energy of the top and the two sides, with no tunnelling, diffusion or count of equivalent paths. Where two fragments meet, a constant is per site, and is to be multiplied by both coverages. The adsorbate's atoms vibrate harmonically on a rigid slab, with imaginary modes and those under 50 cm⁻¹ raised to that, which understates the entropy of what is loosely bound.", "°C": [200, 300, 400], "forward": {"rev-vdW-DF2_zero_point_change_to_the_top_eV": -0.05, "rev-vdW-DF2_prefactor_over_the_top_at_300_°C_per_s": "1.8e+12", "log10_rate_constant_per_s": {"rev-vdW-DF2": [-2.0, 0.5, 2.3], "r²SCAN+rVV10": [-1.8, 0.7, 2.4], "optB88-vdW": [-2.1, 0.4, 2.2], "RPBE": [-3.9, -1.1, 0.9], "range": [2.1, 1.8, 1.5], "range_without_RPBE": [0.3, 0.3, 0.2]}}, "backward": {"rev-vdW-DF2_zero_point_change_to_the_top_eV": -0.02, "rev-vdW-DF2_prefactor_over_the_top_at_300_°C_per_s": "6.9e+12", "log10_rate_constant_per_s": {"rev-vdW-DF2": [0.5, 2.6, 4.2], "r²SCAN+rVV10": [-1.5, 1.0, 2.8], "optB88-vdW": [1.2, 3.3, 4.7], "RPBE": [-0.1, 2.2, 3.8], "range": [2.7, 2.3, 1.9], "range_without_RPBE": [2.7, 2.3, 1.9]}}}, "in_rev-vdW-DF2": {"apart": {"SiHF*": "Si to 2 Ir", "F*": "F to 2 Ir", "SiH*": "Si to 4 Ir"}, "along_the_path": {"before": {"eV_against_the_top_on_the_structures_mesh": -1.38, "parting_F1–Si2_Å": 1.61, "bonded": "Si to 2 Ir"}, "top": {"eV_against_the_top_on_the_structures_mesh": 0.0, "parting_F1–Si2_Å": 2.63, "bonded": "F to 2 Ir; Si to 2 Ir"}, "after": {"eV_against_the_top_on_the_structures_mesh": -1.16, "parting_F1–Si2_Å": 4.12, "bonded": "F to 2 Ir; Si to 4 Ir"}}, "at_the_top": {"bonds_to_the_slab_Å": {"F1–Ir(s)": [2.2, 2.2], "Si2–Ir(s)": [2.28, 2.28]}, "own_bonds_Å": {"Si2–H3": 1.5}, "bader_charge_e": 0.53, "bader_charges_e": {"F1": -0.64, "Si2": 1.75, "H3": -0.58}, "work_function_eV": {"clean": 5.81, "with_it": 5.52}, "d_band_centre_of_the_bonded_atoms_when_clean_eV": -2.02, "largest_move_of_a_slab_atom_Å": 0.1, "wavenumbers_cm-1": "161i 125 178 278 307 411 459 522 2127", "structure_Å": "F1 0.00 0.00 1.71; Si2 0.00 2.63 1.82; H3 0.00 2.66 3.31; Ir(s) -1.44 -0.20 0.06; Ir(s) 1.44 -0.20 0.06; Ir(s) -1.42 2.55 0.04; Ir(s) 1.42 2.55 0.04"}}, "run_times": ["a search for a fragment's poses with the learned potential PET-MAD (83 atoms): 304 s on 16 vCPUs (Intel Xeon).", "a search for a step's saddles with the learned potential PET-MAD (83 atoms): 2,486 s on 16 vCPUs (AMD EPYC).", "rev-vdW-DF2 search for a saddle and its ends in our DFT code, with the learned potential PET-MAD choosing the steps (83 atoms): 699 s on 16 vCPUs (AMD EPYC).", "rev-vdW-DF2 relaxation of a slab in our DFT code (80 atoms): 58 s on 16 vCPUs (Intel Xeon).", "rev-vdW-DF2 single point on a slab in our DFT code, with a search for lower electronic states, 3 runs (80 to 83 atoms): 29 to 641 s each on 16 vCPUs (AMD EPYC).", "r²SCAN+rVV10 single point on a slab in our DFT code, with a search for lower electronic states, 2 runs (80 to 83 atoms): 193 to 390 s each on 16 vCPUs (AMD EPYC, Intel Xeon).", "optB88-vdW single point on a slab in our DFT code, with a search for lower electronic states, 2 runs (80 to 83 atoms): 49 to 119 s each on 16 vCPUs (AMD EPYC, Intel Xeon).", "RPBE single point on a slab in our DFT code, with a search for lower electronic states, 2 runs (80 to 83 atoms): 56 to 163 s each on 16 vCPUs (AMD EPYC, Intel Xeon).", "searches for saddles and their ends with a learned potential, and not DFT (83 atoms): 14 s on one shared H100.", "rev-vdW-DF2 force constants of an adsorbate by finite differences in our DFT code (83 atoms): 452 s on 16 vCPUs (Intel Xeon)."]}